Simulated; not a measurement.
{"formula": "CoPt", "space_group": "P4/mmm", "property": "surface energy and work function", "of": {"face": "(1 0 0)", "terminations": ["Co, with Pt at 1.34 Å beneath it as cut", "Pt, with Co at 1.34 Å beneath it as cut"]}, "method": {"name": "r²SCAN on a slab", "program": "dft", "known_error": "In our r²SCAN tests on four faces of Fe and Ni, work functions were 0.25 to 1.0 eV too low, and Fe's mean surface energy matched measurement; other magnets' are untested."}, "notes": ["The slab was started in the crystal's magnetic order, and no other was tried at the face.", "The surface stress is rough: in our test on one face of a metal, it went from 0.8 to 1.9 N/m with the mesh and the thickness.", "The moments are sizes, for each element's outermost atoms, however deep those lie. Each is within a sphere whose radius is about 0.4 of its atom's shortest bond, so a change in that bond at the face changes the value by that alone.", "The cut breaks 40.1 Co–Pt (2.66 Å), 10.0 Co–Co (2.68 Å) and 10.0 Pt–Pt (2.68 Å) bonds per nm², for the two new faces together.", "The slab's two sides differ, so its energy and stress are their means, and any pair of numbers is in the order of the terminations.", "The slab is bare and stoichiometric. A learned potential (PET-OMat) chose its cut and starting positions, from which r²SCAN relaxed it, with its middle held. A reconstruction may have been missed, and no other thickness was tried.", "The values leave out spin–orbit coupling.", "The remaining notes are on the crystal's structure and ground state.", "r²SCAN puts the magnetic metals Cr, Fe and Co too low in energy beside many of their compounds, so one that has been made can seem unstable, most of all where that element is among its competing phases.", "r²SCAN can give a metal moments that are too large, or that the real one lacks, and can choose the wrong order."], "values": {"mean_surface_energy_J_per_m2": 2.12, "work_function_eV": [4.32, 4.64], "mean_tensile_surface_stress_averaged_over_directions_N_per_m": 0.5, "outer_atoms_move_out_from_slab_middle_A": [{"Co": -0.26}, {"Pt": -0.06}], "moment_within_spheres_of_topmost_atoms_μB": [{"Co": 2.22, "Pt": 0.44}, {"Co": 2.22, "Pt": 0.4}], "their_moment_within_spheres_in_the_crystal_μB": [{"Co": 2.2, "Pt": 0.39}, {"Co": 2.2, "Pt": 0.39}]}, "structure": {"cell": {"a": 2.675, "c": 3.732}, "sites": [["Co", "1a", 0, 0, 0], ["Pt", "1d", 0.5, 0.5, 0.5]], "relaxed_in": "r²SCAN", "starting_structure": "a measured one from the Crystallography Open Database", "slab": {"atoms": 12, "thickness_A": 16.1, "surface_cell": {"a": 2.68, "b": 3.73, "gamma": 90.0}}}, "ground_state": {"method": "r²SCAN", "program": "dft", "energy_above_hull_meV_per_atom": 3, "magnetic_order": "ferromagnetic"}, "notes_on_the_results": {"notes": ["Another cut of this face gives 2.2 J/m²."]}, "run_times": {"this_property": ["The learned potential PET-OMat, first guess at the structure, which DFT may not use (2 atoms): 11 s on 4 vCPUs (AMD EPYC).", "The learned potential PET-OMat, screening and relaxations of candidate slabs, 3 runs (at most 96 atoms): from 20 s (1 face) to 77 s (12 faces) on 16 vCPUs (AMD EPYC), summing to 2.0 min.", "r²SCAN relaxation in a fixed cell, 4 runs (spin-polarised, cell with vacuum): from 40 s (8 atoms, 196 k-points, 3 steps) to 6.8 min (24 atoms, 70 k-points, 4 steps) on 16 vCPUs, summing to 18 min.", "r²SCAN single point, 3 runs (spin-polarised, cell with vacuum): from 1.7 min (14 atoms, 252 k-points) to 4.2 min (12 atoms, 315 k-points) on 16 vCPUs, summing to 9.0 min.", "r²SCAN single point, 5 runs (spin-polarised): from 34 s (2 atoms, 7,938 k-points) to 3.0 min (8 atoms, 441 k-points, cell with vacuum) on 4 vCPUs, summing to 9.1 min.", "Together these used 8.4 vCPU-hours.", "These runs were for 4 cuts of its faces together."]}}